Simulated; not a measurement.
{"formula": "Ac2N2Te", "space_group": "C2/c", "property": "Bader charges", "method": {"name": "r²SCAN, with Bader's analysis of the density", "program": "our DFT code", "known_error": "In our tests on over 100 crystals, our DFT code's and VASP's mean charges of an element differed by 0.01 e in the median, and by about 0.3 e at most, in perchlorates, where our DFT code's match a calculation with all the electrons."}, "notes": ["A Bader charge is not an oxidation state: in a salt it's usually smaller, and in an alloy it also counts how the atoms share the space.", "Our own script averages the atoms' charges, and gives any maximum of the density on a bond between two like atoms of a non-metal or metalloid to those atoms.", "The values leave out spin–orbit coupling."], "caution": "The crystal's structure or ground state is in some doubt; see the notes after the results.", "structure": {"cell": {"a": 15.382, "b": 4.5, "c": 7.091, "beta": 100.01}, "sites": [["Ac", "8f", 0.1537, 0.2186, 0.1521], ["N", "8f", 0.2256, 0.369, 0.5294], ["Te", "4e", 0, 0.7216, 0.25]], "relaxed_in": "r²SCAN", "starting_structure": "a calculated one from the Open Quantum Materials Database"}, "values": {"mean_charges_e": {"Ac": 1.92, "N": -1.24, "Te": -1.35}, "mean_basin_volumes_Å3": {"Ac": 24.6, "N": 14.6, "Te": 42.5}}, "ground_state": {"method": "r²SCAN", "program": "our DFT code", "energy_above_hull_meV_per_atom": 42, "magnetic_order": "none"}, "notes_on_the_results": {"notes": ["The remaining notes are on the crystal's structure and ground state.", "Without spin–orbit coupling, a narrow gap in r²SCAN of a compound of Sb, Te, Hg or Tl can be too wide as well as too narrow."]}, "run_times": {"this_property": ["Our DFT code, r²SCAN single point with Bader charges (10 atoms, 160 k-points): 38 s on 4 vCPUs (Intel Xeon)."]}}